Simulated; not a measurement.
{"formula": "ZrPdCuSi2", "space_group": "I-4m2", "property": "dilute substitutional solute", "of": {"solute": "P"}, "method": {"name": "r²SCAN supercell, relaxed in a fixed cell and corrected for its strain", "program": "dft", "known_error": "In pure non-magnetic metals, plain r²SCAN missed 22 measured heats of solution by 0.13 eV on average and up to 0.5, 32 changes of volume by 0.6 Å³ and up to 3.8, with transition metals' the worst, and 18 bindings with a vacancy by 0.07 eV and up to 0.2, and all three heats at saturation were 0.3 to 0.7 eV too high; no compound was checked."}, "notes": ["One atom of P took the place of one of Si or Cu or Pd or Zr in a supercell of 60 atoms that repeats every 10.3 Å, and the atoms were relaxed in the fixed cell. Each of four unlike sites was calculated."], "structure": {"cell": {"a": 3.811, "c": 10.333}, "sites": [["Zr", "2a", 0, 0, 0], ["Pd", "2c", 0, 0.5, 0.25], ["Cu", "2d", 0, 0.5, 0.75], ["Si", "4e", 0, 0, 0.3894]], "relaxed_in": "r²SCAN", "starting_structure": "a guess, made by putting other elements into another crystal's structure, and relaxing or resizing it with learned potentials"}, "values": {"replaces": "Si", "heat_of_solution_from_its_element_eV": -0.34, "chemical_potential_of_the_replaced_atom_for_that_heat_from_its_element_eV": -0.35, "heat_of_solution_at_saturation_eV": 0.75, "change_of_volume_Å3_per_solute_atom": -1.4}, "ground_state": {"method": "r²SCAN", "program": "dft", "energy_above_hull_meV_per_atom": 0, "magnetic_order": "none"}, "notes_on_the_results": {"notes": ["Its heat of solution on Si is −0.34 eV, counted from black P (space group Cmce; measured enthalpies usually start from red P or else from white P, which lies higher), so dissolving it gives off heat. That is for the growth of the host that favours the solute most, with a chemical potential, counted from the element at 0 K, of −0.35 eV for Si, in equilibrium with solid Pd₂Si from the Materials Project, solid ZrPdSi from the Materials Project and solid ZrCu₄Si₂ from Alexandria. The heat would be 2.06 eV on Cu, 2.08 eV on Pd and 2.16 eV on Zr, in the growth that favours each. So those differences needn't be site preferences. The P prefers the site of Si to that of Cu by 2.75 eV where the host is grown poorest in Si, the site of Si to that of Cu by 2.05 eV where it is poorest in Cu, the site of Si to that of Pd by 2.07 eV where it is poorest in Pd, and the site of Si to that of Zr by 2.15 eV where it is poorest in Zr. At saturation the heat on Si is 0.75 eV, with chemical potentials, counted from the elements at 0 K, of −0.74 eV for P and 0.00 eV for Si, in equilibrium with elemental Si, solid Pd₂Si from the Materials Project, solid Cu₄Si from our own calculations and solid ZrP from the Materials Project. That heat depends on how stable solid Cu₄Si really is, for which only a predicted structure was used. The higher the heat at saturation, the less dissolves.", "With the P on Si, relaxing moves the nearest atoms: 1 Si by 0.02 Å outwards; 2 Pd by 0.03 Å inwards; 2 Cu by 0.01 Å inwards. The P ends 0.07 Å off the site, and as nearest neighbours has 1 Si at 2.24 Å, 2 Pd at 2.40 Å and 2 Cu at 2.42 Å. By the cell's stress and the host's bulk modulus, each atom of P would shrink the crystal by 1.4 Å³, or 9% of a mean atom's volume. This state has no moments, and no run started with one on the solute.", "On Cu the P would change the volume by +3.2 Å³, and has 4 Si at 2.50 Å and 4 Pd at 2.67 Å. On Pd it would change the volume by +2.2 Å³, and has 4 Si at 2.28 to 2.67 Å and 4 Cu at 2.70 Å. On Zr it would change the volume by +5.3 Å³, ends 1.05 Å off the site, and has 4 Si at 2.44 to 2.47 Å, 1 Pd at 2.64 Å, 1 Zr at 2.80 Å and 1 Cu at 2.87 Å.", "No site between the atoms was calculated. Each cell was relaxed again after the P had been pushed 0.3 Å off its place, so that no symmetry could hold it. That lowered the cell's energy by 0.09 eV for the lone P on Pd and 1.47 eV for the lone P on Zr, and the results above are for those forms. A lower form may still have been missed. Zero-point motion and the entropy of vibrations are left out."]}, "run_times": {"this_property": ["Choice of a supercell: 2 s on 16 vCPUs (AMD EPYC).", "r²SCAN single point, 15 runs: from 31 s (5 atoms, 2,160 k-points) to 7.8 min (60 atoms, 180 k-points) on 16 vCPUs, summing to 40 min.", "r²SCAN relaxation in a fixed cell, 14 runs (60 atoms, 16 k-points): from 28 s (4 steps) to 2.9 min (8 steps) on 16 vCPUs, summing to 15 min.", "Together these used 15 vCPU-hours.", "Its runs, timed or not, include those on the perfect crystal, but not any shared ones behind its elements' energies and its competing phases."]}}